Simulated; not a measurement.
{"formula": "SrZrBr6", "space_group": "C2/m", "property": "effective masses", "method": {"name": "r²SCAN+rVV10 without spin–orbit coupling or phonons, as the bare bands' conductivity masses, averaged over each edge's carriers at 300 K", "program": "The DFT code and BoltzTraP2 26.3.1", "known_error": "We have no test on bands as narrow as its holes', whose masses depend strongly on the functional, and whose real carriers often hop as small polarons, while in our tests the electrons' masses of 12 semiconductors were 8% off HSE06's."}, "notes": ["A carrier's mass is the harmonic mean over directions.", "The distance to the next band is the least at one k-point, among the states within 0.1 eV of the edge.", "Coordinates of k are in the reciprocal axes of the conventional cell.", "The remaining notes are on the crystal's structure and ground state.", "The gap of a halide in r²SCAN+rVV10 is typically 25 to 35% too narrow, by our tests."], "values": {"electron_mass_mₑ": 2.0, "electron_masses_by_direction_mₑ": {"at 3° from [101]": 1.2, "along b": 1.9, "at 5° from [10−1]": 6.9}, "electron_mass_within_layers_mₑ": 2.0, "electron_density_of_states_mass_mₑ": 2.9, "effective_density_of_conduction_states_at_300_K_per_cm3": 1.2e+20, "conduction_bottom_at": "zone-boundary point k = (0, 1, 0)", "distance_to_the_next_conduction_band_eV": 0.07, "hole_mass_mₑ": 3.9, "hole_masses_by_direction_mₑ": {"along b": 3.2, "along c": 3.3, "normal to the bc plane": 6.5}, "hole_mass_within_layers_mₑ": 4.4, "hole_density_of_states_mass_mₑ": 7.1, "effective_density_of_valence_states_at_300_K_per_cm3": 4.8e+20, "valence_top_at": "Γ", "distance_to_the_next_valence_band_eV": 0.0}, "structure": {"cell": {"a": 7.147, "b": 11.414, "c": 6.908, "beta": 106.28}, "sites": [["Sr", "2a", 0, 0, 0], ["Zr", "2d", 0, 0.5, 0.5], ["Br", "4i", 0.2475, 0, 0.7099], ["Br", "8j", 0.2023, 0.3349, 0.7355]], "relaxed_in": "r²SCAN+rVV10", "starting_structure": "a calculated one from the Alexandria database"}, "ground_state": {"method": "r²SCAN+rVV10", "program": "dft", "energy_above_hull_meV_per_atom": 41, "magnetic_order": "none"}, "run_times": {"this_property": ["r²SCAN+rVV10 single point with band energies, 5 runs (8 atoms, 32 k-points): from 12 s (bands at 64 k-points) to 18 s (bands at 320 k-points) on 16 vCPUs (Intel Xeon), summing to 71 s.", "BoltzTraP2, band interpolation and Boltzmann transport (8 atoms, 8 bands, 588 irreducible k-points): 8 s on 4 vCPUs (AMD EPYC).", "Together these used 19 vCPU-minutes."]}}